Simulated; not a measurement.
{"formula": "LaCo3Cr4O12", "space_group": "Im-3", "property": "lattice thermal conductivity", "of": {"temperature_K": 600}, "method": {"name": "the phonons' Boltzmann equation with three-phonon, four-phonon and isotope scattering but none by spins, and wave-like tunnelling between branches, on forces from r²SCAN+U", "program": "The DFT code, phono3py 4.13 and FourPhonon 1.3, with our own scripts for the force constants", "known_error": "In our test of r²SCAN near 300 K on 44 crystals that are bonded in three dimensions, it lay typically 13% above single crystals' measured values and 50% above polycrystals', and one in ten was off by a factor of 2. None of those was a metal or a magnet, or held hydrogen."}, "notes": ["The crystal is taken as perfectly ordered, and any mixing of its elements on one kind of site, as in a solid solution, would usually lower the conductivity, and greatly if their masses differ widely.", "The conductivity is a mean over directions, for the perfect lattice as it is at 0 K, whether or not that survives to this temperature.", "The force constants were fitted to the forces in 26 randomly displaced supercells, with Born charges found by perturbation theory with PBEsol+U, on the crystal as relaxed in that, with a U of 3.32 eV on Co and 2.8 eV on Cr.", "The strongest bonds set the cubic forces' share, which says little of a loosely held atom.", "The carriers' medians are weighted by the heat that each mode carries, and that of the free path needn't be the product of the other two. These medians follow whichever modes still carry the heat, so more scattering can raise them.", "Branches are counted from the lowest at each wavevector.", "The phonons' mesh has 343 wavevectors, and a listed mode's share of the heat is that of all its equivalent wavevectors together. The modes nearest Γ also stand for the longer waves that the mesh misses, so their shares, and those of the lowest frequencies, depend on the mesh.", "Tunnelling between branches is in the conductivity, and is left out of the shares of the heat and of the medians.", "The heat capacity and the diffusivity too are the vibrations' alone.", "Wavevectors q are in the reciprocal axes of the conventional cell.", "The remaining notes are on the crystal's structure and ground state.", "In our tests on oxides, the gap in r²SCAN with a U missed measured ones by 0.5 eV on average, and was about as often too wide as too narrow.", "r²SCAN+U can choose the wrong magnetic order, or give one to a crystal that really has none."], "values": {"conductivity_W_per_m_K": 6.5, "isotopically_pure_conductivity_W_per_m_K": 6.6, "conductivity_in_100_nm_grains_W_per_m_K": 4.7, "frequency_below_which_heat_is_carried_in_100_nm_grains_cm-1": {"50%": 99, "90%": 296}, "percent_of_heat_by_the_lowest_three_branches_in_100_nm_grains": 72, "lattice_thermal_diffusivity_mm2_per_s": 1.7, "isochoric_heat_capacity_MJ_per_m3_K": 3.84, "heat_carriers": {"median_free_path_nm": 35, "median_speed_km_per_s": 4.0, "median_lifetime_ps": 6.7, "percent_of_heat_capacity_that_carries_half_the_heat": 0.54}, "frequency_below_which_heat_is_carried_cm-1": {"50%": 80, "90%": 265}, "percent_of_heat_by_frequency_cm-1": {"0 to 50": 16, "50 to 100": 47, "100 to 150": 18, "150 to 200": 4, "200 to 250": 4, "250 to 300": 5, "300 to 350": 3, "over 350": 4}, "percent_of_heat_by_branch": {"1": 29, "2": 23, "3": 28, "4": 1, "5": 1, "6": 1, "7 to 60": 18}, "modes_that_carry_the_most_heat": [{"branch": 3, "at": "q = (1/7, 1/7, 0)", "equivalent_wavevectors": 12, "frequency_cm-1": 70, "speed_km_per_s": 7.3, "lifetime_ps": 13, "percent_of_heat": 15.7}, {"branch": 1, "at": "q = (1/7, 1/7, 0)", "equivalent_wavevectors": 12, "frequency_cm-1": 37, "speed_km_per_s": 4.0, "lifetime_ps": 28, "percent_of_heat": 10.0}, {"branch": 3, "at": "q = (2/7, 1/7, 1/7)", "equivalent_wavevectors": 24, "frequency_cm-1": 115, "speed_km_per_s": 5.7, "lifetime_ps": 6.8, "percent_of_heat": 7.5}, {"branch": 2, "at": "q = (1/7, 1/7, 0)", "equivalent_wavevectors": 12, "frequency_cm-1": 42, "speed_km_per_s": 4.4, "lifetime_ps": 13, "percent_of_heat": 5.9}, {"branch": 1, "at": "q = (2/7, 1/7, 1/7)", "equivalent_wavevectors": 24, "frequency_cm-1": 66, "speed_km_per_s": 4.0, "lifetime_ps": 7.8, "percent_of_heat": 4.2}, {"branch": 2, "at": "q = (2/7, 1/7, 1/7)", "equivalent_wavevectors": 24, "frequency_cm-1": 68, "speed_km_per_s": 4.0, "lifetime_ps": 6.3, "percent_of_heat": 3.3}, {"branch": 2, "at": "q = (2/7, 0, 0)", "equivalent_wavevectors": 6, "frequency_cm-1": 52, "speed_km_per_s": 4.0, "lifetime_ps": 21, "percent_of_heat": 3.3}, {"branch": 1, "at": "q = (2/7, 0, 0)", "equivalent_wavevectors": 6, "frequency_cm-1": 52, "speed_km_per_s": 3.9, "lifetime_ps": 17, "percent_of_heat": 2.4}], "heat_capacity_weighted_anharmonic_linewidth_percent_of_frequency": 2.1, "cubic_forces_at_classical_thermal_displacements_percent_of_harmonic": 19, "four_phonon_percent_of_heat_carrying_phonons_scattering": 6, "tunnelling_percent_of_conductivity": 11}, "structure": {"cell": {"a": 7.349}, "sites": [["La", "2a", 0, 0, 0], ["Co", "6b", 0, 0.5, 0.5], ["Cr", "8c", 0.25, 0.25, 0.25], ["O", "24g", 0, 0.1746, 0.312]], "relaxed_in": "r²SCAN+U (U = 2.3 eV on Co and 1 eV on Cr)", "starting_structure": "a calculated one from the Alexandria database"}, "ground_state": {"method": "r²SCAN+U", "program": "dft", "energy_above_hull_meV_per_atom": 62, "magnetic_order": "antiferromagnetic"}, "notes_on_the_results": {"notes": ["The forces are those of the antiferromagnetic state that was calculated, at 0 K. Its spins or orbitals then have less symmetry than the crystal, so the fit averages the force constants over their domains, and misses the harmonic forces by 1.2%. Heat that the spins carry is left out, and so is their scattering of phonons. That scattering would lower the lattice's part, above all where the spins are disordered. In our test at 300 K, MnF₂, MnO and MnTe, and NiO and Fe₂O₃ with a U, came out at 0.7 to 1.4 times their measured conductivities, but Cr₂O₃ at 3.4 times.", "The conductivity would be 6% higher without four-phonon scattering, and unchanged in the relaxation-time approximation.", "Our own correction for the longest sound waves, which phono3py's mesh samples poorly, gives 16% of the conductivity.", "The grains' walls are taken to scatter every phonon. The conductivity in grains includes 0.70 W/(m K) of tunnelling, which was calculated again with the walls' scattering added to the modes' widths.", "Tunnelling isn't calculated again for the mean values without four-phonon scattering and with one isotope of each element, but is held at 0.70 W/(m K).", "By the fitted force constants, the lowest optical mode at Γ is 139 cm⁻¹, with 72% of its kinetic energy on La, 12% on Co and 11% on Cr; and the lowest mode of the waves that double the cell, at N, is 104 cm⁻¹, moving the atoms mostly across the wavevector, with 53% of its kinetic energy on La, 22% on O and 16% on Cr. A mode can be low because its atoms are heavy, so these shares needn't show which atom is held most loosely.", "A separate calculation of its harmonic spectrum, by frozen waves, found no imaginary mode at its own wavevectors."]}, "run_times": {"this_property": ["Drawing of randomly displaced supercells: 2 s on 4 vCPUs (AMD EPYC).", "r²SCAN+U single point, 28 runs (spin-polarised): from 6.0 min (120 atoms, 2×2×2 k-mesh) to 26 min (200 atoms, 6 k-points) on 16 vCPUs (AMD EPYC), summing to 6.9 h.", "r²SCAN+U single point, 2 runs (200 atoms, 12 k-points, spin-polarised): 33 to 40 min each on 32 vCPUs (AMD EPYC).", "PBEsol+U single point, 2 runs (40 atoms, 3×3×3 k-mesh, spin-polarised): 17 to 20 s each on 4 vCPUs (AMD EPYC).", "PBEsol+U single point (40 atoms, 5×5×5 k-mesh, spin-polarised): 21 s on 16 vCPUs (AMD EPYC).", "PBEsol+U search for the lowest filling of the orbitals (40 atoms, 2×2×2 k-mesh, spin-polarised, light settings): 3.1 min on 4 vCPUs (AMD EPYC).", "PBEsol+U relaxation (40 atoms, 3×3×3 k-mesh, spin-polarised, 5 steps): 16 s on 16 vCPUs (AMD EPYC).", "PBEsol+U single point with band energies, 2 runs (40 atoms, 5×5×5 k-mesh, spin-polarised): 21 s (bands at 6 k-points) and 31 s (bands at 16 k-points) on 16 vCPUs (AMD EPYC).", "PBEsol+U DFPT permittivity and Born charges with their ground state (40 atoms, 54 k-points, 96-point k-mesh for the field's response in a reduced basis, spin-polarised): 8.6 min on 32 vCPUs (AMD EPYC).", "phono3py and FourPhonon, phonon Boltzmann transport with three-phonon scattering and randomly sampled four-phonon processes, after a fit of force constants to given forces (20 atoms, 343 three-phonon q-points): 1.9 min on 16 vCPUs (AMD EPYC).", "Together these used 155 vCPU-hours."]}}